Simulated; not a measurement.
{"material": "amorphous Si₂N₂O", "defect": "B in place of Si", "method": "These results are calculated by density functional theory, in the hybrid HSE06 unless a key names another functional. The film is modelled by 6 periodic cells, with no surface, which were chosen from 32 for a low energy, a wide gap and few dangling bonds. First the learned potential PET-MAD-S 1.6 quenched 1 from the melt at about 60 K/ps, with springs to keep hot anions from pairing; learned NEP potentials quenched 5 from the melt at about 4 K/ps and a chosen density, with springs against gas molecules, and the learned PET-MAD-S 1.6 annealed those. r²SCAN then aged each by keeping whichever of over 100 local disturbances lowered it, and r²SCAN+rVV10 relaxed it to zero stress. Plain r²SCAN then relaxed its atoms once more. Each site is a random Si atom of a cell. The film only relaxes about the defect, and isn't melted or annealed with it, so an impurity that was there during growth may be bonded otherwise. Our plane-wave PAW DFT code relaxed each charge at fixed volume and spin, first in r²SCAN (500 eV) from distorted starts and from the neighbouring charges' structures, and then in HSE06 (450 eV) from the best of those, at the k-point (¼, ¼, ¼), with Γ too for the band edges. Spin–orbit coupling and zero-point motion are left out. Charged cells have Kumagai and Oba's correction, and vertical levels that of Gake et al., both in our own code, with the film's dielectric constants from perturbation theory in r²SCAN, at Γ in one to three of its cells.", "known_error": "In our tests, mostly on vacancies, H and main-group guests in oxides and nitrides, a site's thermodynamic level in HSE06 moved by 0.05 eV in VASP at the same structures (root mean square), by 0.2 in a cell four times as large, and by 0.2 with 60% more starts, which moved a mean of six sites by 0.1. Most hardly moved, and a few by 1 eV or more. Those starts moved HSE06's vertical levels by 0.4 eV, and formation energies in both HSE06 and r²SCAN by 0.2, apart from two sites in Si₃N₄. Where we compared them, HSE06's gaps of such cells lay from about 1.5 eV under measured ones (SiO₂ and AlN) to about 1 over (Nb₂O₅), so whether a level near an edge is in a real film's gap isn't settled.", "check_against_measurements": "We found no measured level of an identified defect in an amorphous nitride. In HSE06, eleven vertical levels in amorphous oxides were 0.9 eV from measured absorption, photoemission and detrapping energies (root mean square), which misses our bar of 0.6, though an absorption also has the attraction that these leave out. The error in a change was 1.2 eV, against 2.1 for predicting none. HSE06's thermodynamic levels in two silicate glasses failed against redox potentials in melts: under 80% of pairs were in order, and changes were worse than predicting none. A melt compensates each charge and these cells don't, and the errors follow the defect's charge, by about 1 eV for each unit.", "definitions": "A level is the Fermi level at which two relaxed charges are equal in energy, whatever barrier lies between them. A vertical level keeps the atoms of its first charge, and has no attraction between electron and hole. Each method's edges are its own highest filled and lowest empty levels of the same cell with nothing added. They can be tail states, and they and the film's own traps can lie on the miscoordinated atoms that a fast quench leaves. U is the level at which a charge gains an electron less that at which it loses one. It is given only at sites where every carrier is on or beside the defect, and the spin on the B changes in both steps with no bond between anions made or broken, so its mean needn't be the difference of the mean levels. A carrier counts as spread if under about half of it lies in a sphere of 15 atoms' volume. So small a cell can't hold a shallow, hydrogen-like state. A state with no unpaired electron is spin-restricted. Each method has its own state of each charge, which is the lowest that it found, except that one with a spread carrier has to be 0.7 eV lower to count, and one with a carrier trapped elsewhere 0.5 eV. Charges that weren't tried can be lower, as the film itself can trap further carriers. A bond is any contact within 0.45 Å of the covalent radii's sum that no third atom bridges at over 80°. Formation energies have the Fermi level at the method's own valence edge, and exchange atoms with α-rhombohedral B and Si. They leave out what the glass itself gained, where undoing the defect shows a gain. If the B held all the change, its formal valence would be the charge plus 4. An atom's spin or share is that in its Voronoi cell.", "charges_tried": ["0", "−1"], "site": "6 of 6", "place_angstrom": [8.82, 3.58, 9.04], "bonds_of_the_Si_that_was_there_in_r2scan": "O at 1.62, O at 1.63, N at 1.69, N at 1.72 Å", "the_host_cells_atoms_by_number_of_bonds_in_r2scan": {"N": {"3": 44}, "O": {"2": 20, "3": 2}, "Si": {"4": 42, "5": 2}}, "structure_before_relaxing_made_from_the_r2scan_host": {"lattice_angstrom": [[10.602, 0.083, -0.054], [0.084, 11.062, -0.032], [-0.054, -0.032, 10.816]], "positions_angstrom": {"N1": [1.18, 4.73, 6.43], "N2": [1.58, 5.72, 3.87], "N3": [7.95, 3.45, 2.6], "N4": [6.39, 2.63, 0.89], "N5": [0.71, 10.54, 4.69], "N6": [7.68, 6.04, 6.36], "N7": [5.09, 1.87, 3.32], "N8": [0.5, 0.35, 10.41], "N9": [1.75, 10.67, 7.6], "N10": [3.73, 3.99, 5.15], "N11": [10.57, 3.55, 3.62], "N12": [10.17, 7.51, 6.52], "N13": [0.47, 1.92, 6.33], "N14": [1.13, 6.64, 10.46], "N15": [5.77, 1.3, 9.47], "N16": [9.42, 2.08, 1.14], "N17": [5.32, 9.5, 9.59], "N18": [10.58, 5.58, 1.64], "N19": [3.13, 9.51, 5.32], "N20": [6.38, 7.42, 2.72], "N21": [7.07, 0.59, 7.64], "N22": [2.62, 10.17, 10.61], "N23": [6.09, 7.38, 8.45], "N24": [8.04, 8.15, 4.47], "N25": [5.72, 9.97, 3.44], "N26": [0.22, 8.9, 9.09], "N27": [7.38, 8.5, 0.16], "N28": [8.34, 10.9, 10.56], "N29": [8.08, 9.09, 7.98], "N30": [3.73, 8.57, 7.42], "N31": [8.54, 4.3, 10.58], "N32": [3.04, 10.73, 2.77], "N33": [9.77, 10.49, 6.89], "N34": [2.86, 6.34, 1.61], "N35": [1.71, 4.02, 0.22], "N36": [4.87, 0.29, 1.04], "N37": [4.46, 8.61, 1.33], "N38": [9.27, 6.07, 4.09], "N39": [8.59, 10.11, 2.65], "N40": [3.58, 7.42, 9.87], "N41": [3.68, 2.65, 10.72], "N42": [8.71, 1.93, 9.42], "N43": [9.44, 1.37, 3.97], "N44": [8.12, 6.32, 1.61], "O45": [0.46, 10.69, 2.09], "O46": [4.87, 2.58, 7.28], "O47": [5.35, 7.4, 5.78], "O48": [2.03, 2.79, 8.4], "O49": [5.41, 4.29, 3.02], "O50": [7.57, 10.56, 5.29], "O51": [3.0, 5.02, 9.05], "O52": [4.33, 0.14, 7.2], "O53": [5.16, 5.25, 7.16], "O54": [7.67, 3.92, 7.96], "O55": [6.46, 3.69, 5.6], "O56": [5.51, 6.3, 0.45], "O57": [1.63, 7.01, 8.02], "O58": [2.65, 6.65, 5.86], "O59": [9.03, 3.58, 5.77], "O60": [1.61, 8.43, 3.27], "O61": [1.81, 1.58, 1.53], "O62": [2.93, 3.52, 2.62], "O63": [3.9, 7.56, 3.81], "O64": [10.26, 3.92, 8.35], "O65": [10.0, 8.79, 0.72], "O66": [9.3, 6.73, 10.06], "Si67": [0.99, 6.46, 6.71], "Si68": [0.83, 3.27, 7.41], "Si69": [1.46, 5.56, 0.87], "Si70": [4.6, 0.22, 2.77], "Si71": [0.49, 0.11, 6.39], "Si72": [4.19, 3.35, 3.59], "Si73": [10.58, 5.25, 3.33], "Si74": [7.97, 6.9, 3.22], "Si75": [5.02, 3.87, 6.34], "Si76": [5.09, 8.48, 2.91], "Si77": [1.33, 10.3, 9.33], "Si78": [4.08, 7.1, 0.64], "Si79": [2.56, 2.9, 1.18], "Si80": [10.09, 2.6, 5.0], "Si81": [7.42, 0.81, 9.34], "Si82": [8.55, 9.61, 0.88], "Si83": [2.66, 3.58, 9.68], "Si84": [7.76, 4.31, 6.38], "Si85": [2.15, 9.88, 3.95], "Si86": [10.47, 7.86, 10.28], "Si87": [4.6, 8.18, 8.77], "Si88": [8.03, 3.11, 0.84], "Si89": [3.24, 10.12, 6.94], "Si90": [9.8, 8.94, 7.67], "Si91": [5.43, 1.14, 7.81], "Si92": [4.38, 9.95, 0.17], "Si93": [2.38, 5.04, 5.22], "Si94": [8.05, 10.49, 6.83], "Si95": [1.72, 11.09, 1.07], "Si96": [9.41, 2.57, 2.75], "Si97": [3.81, 7.97, 5.78], "Si98": [6.9, 8.67, 9.28], "Si99": [6.31, 2.99, 2.57], "Si100": [2.34, 6.48, 9.31], "Si101": [8.84, 7.02, 5.48], "Si102": [10.1, 10.91, 3.35], "Si103": [6.14, 6.57, 6.96], "Si104": [2.43, 7.05, 3.11], "Si105": [5.16, 1.74, 0.12], "Si106": [7.42, 9.69, 3.92], "Si107": [9.22, 5.72, 0.52], "Si108": [6.75, 7.16, 1.07], "Si109": [9.57, 1.02, 10.62], "B110": [8.82, 3.58, 9.04]}}, "gap_in_hse06_ev": 4.62, "gap_in_r2scan_ev": 3.67, "levels": [{"charges": "0/−1", "above_valence_edge_in_hse06_ev": 1.38, "below_conduction_edge_in_hse06_ev": 3.24, "above_valence_edge_in_r2scan_ev": 0.81, "notes_on_hse06": ["Here a carrier lies mainly on the film's atoms beyond the defect's first neighbours at charge 0, in a trap that the film has anyway or that the defect made."]}], "states_in_hse06": [{"charge": "0", "unpaired_electrons": 1, "carriers": "some trapped elsewhere in the film", "lowest_of_the_charges_tried_at_fermi_levels": "below 1.38 eV", "formation_energy_in_r2scan_ev": 2.51, "bonds_of_the_added_B": "O at 1.45, O at 1.49, N at 1.58, N at 1.59 Å", "atoms_with_most_spin": [{"atom": "N32", "spin": 0.8, "from_the_added_atom_angstrom": 8.0, "bonds": "Si at 1.71, Si at 1.73 Å"}], "unpaired_electrons_tried_in_either_method": [1], "starts": {"HSE06": 3, "r²SCAN": 9}, "largest_force_ev_per_angstrom": 0.006, "relaxed_positions_of_atoms_that_moved_over_0.15_angstrom": {"N3": [8.03, 3.5, 2.44], "N7": [5.27, 1.92, 3.33], "N8": [0.41, 0.41, 10.21], "N32": [3.3, 10.89, 3.32], "N42": [8.52, 2.12, 9.56], "O54": [7.78, 3.92, 8.08], "O61": [2.02, 1.42, 1.52], "O64": [10.13, 3.75, 8.43], "Si70": [4.8, 0.3, 2.85], "Si88": [8.11, 3.05, 0.62], "Si95": [1.5, 11.19, 0.77]}}, {"charge": "−1", "unpaired_electrons": 0, "lowest_of_the_charges_tried_at_fermi_levels": "above 1.38 eV", "formation_energy_in_r2scan_ev": 3.32, "correction_included_in_hse06_ev": 0.34, "bonds_of_the_added_B": "O at 1.46, O at 1.49, N at 1.57, N at 1.59 Å", "unpaired_electrons_tried_in_either_method": [0], "starts": {"HSE06": 1, "r²SCAN": 7}, "largest_force_ev_per_angstrom": 0.015, "relaxed_positions_of_atoms_that_moved_over_0.15_angstrom": {"N8": [0.44, 0.39, 10.27], "N32": [3.18, 10.77, 2.97], "N42": [8.57, 2.1, 9.54], "O54": [7.78, 3.91, 8.09], "O64": [10.14, 3.76, 8.43], "Si68": [0.7, 3.23, 7.48], "Si84": [7.81, 4.28, 6.53], "Si88": [8.1, 3.06, 0.65], "Si95": [1.57, 11.16, 0.87]}}]}